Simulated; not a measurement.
{"formula": "DyPd2Si2", "space_group": "I4/mmm", "property": "surface energy and work function", "of": {"face": "(1 0 1)", "termination": "half a plane of Dy, with Pd at 0.95 Å beneath it as cut"}, "method": {"name": "r²SCAN on a slab", "program": "our DFT code", "known_error": "In our r²SCAN tests, work functions were 0.2 eV too low on average and up to 0.7 (37 faces of 16 crystals), and five elements' mean surface energies within 21% of measurement; compounds' are untested."}, "notes": ["The surface stress is rough: in our test on one face of a metal, it went from 0.8 to 1.9 N/m with the mesh and the thickness.", "The cut leaves half of one plane on each side, and a face that ends in a whole plane can have very different values.", "The cut breaks 18.1 Dy–Pd (3.22 Å), 18.1 Dy–Si (3.14 Å), 9.0 Pd–Pd (2.92 Å) and 9.0 Pd–Si (2.45 Å) bonds per nm², for the two new faces together.", "The slab is bare and stoichiometric. A learned potential (PET-OMat) chose its cut and starting positions, from which r²SCAN relaxed it. A reconstruction may have been missed, and no other thickness was tried.", "The remaining notes are on the crystal's structure and ground state.", "Dy is calculated as trivalent, with its 4f electrons held in the core, so their moment and levels are left out. Its PAW file is pslibrary's, regenerated with an added f projector that was set by agreement with VASP."], "caution": "The crystal's structure or ground state is in some doubt; see the notes after the results.", "values": {"surface_energy_J_per_m2": 1.67, "work_function_eV": 3.48, "tensile_surface_stress_averaged_over_directions_N_per_m": 0.7, "outer_atoms_move_out_from_slab_middle_A": {"Dy": -0.37}}, "structure": {"cell": {"a": 4.129, "c": 9.902}, "sites": [["Dy", "2a", 0, 0, 0], ["Pd", "4d", 0, 0.5, 0.25], ["Si", "4e", 0, 0, 0.3831]], "relaxed_in": "r²SCAN", "starting_structure": "a calculated one from the Materials Project", "slab": {"atoms": 40, "thickness_A": 15.2, "surface_cell": {"a": 4.13, "b": 10.73, "gamma": 90.0}}}, "ground_state": {"method": "r²SCAN", "program": "our DFT code", "energy_above_hull_meV_per_atom": 0, "magnetic_order_without_4f_moments": "none"}, "notes_on_the_results": {"notes": ["Another cut of this face gives 1.67 J/m², as the mean of its two sides.", "The remaining notes are on the crystal's structure and ground state.", "Learned potentials relaxed some other structures of this formula and put them higher, and DFT didn't calculate them, so one may still be lower."]}, "run_times": {"this_property": ["The learned potential PET-OMat, first guess at the structure, which DFT may not use (5 atoms): 12 s on 4 vCPUs (AMD EPYC).", "The learned potential PET-OMat, screening and relaxations of candidate slabs, 4 runs (at most 112 atoms): from 30 s (1 face) to 2.5 min (12 faces) on 16 vCPUs (AMD EPYC), summing to 4.5 min.", "Our DFT code, r²SCAN relaxation in a fixed cell, 6 runs (cell with vacuum): from 11 s (15 atoms, 81 k-points, 4 steps) to 90 s (30 atoms, 45 k-points, 5 steps) on 16 vCPUs, summing to 5.3 min.", "Our DFT code, r²SCAN single point, 8 runs: from 22 s (10 atoms, 1,372 k-points) to 74 s (40 atoms, 84 k-points, cell with vacuum) on 16 vCPUs (AMD EPYC), summing to 6.4 min.", "Our DFT code, r²SCAN single point, 4 runs: from 18 s (5 atoms, 14×14×14 k-mesh) to 67 s (5 atoms, 2,548 k-points) on 4 vCPUs (AMD EPYC), summing to 3.1 min.", "Together these used 4.6 vCPU-hours.", "These runs were for 6 cuts of its faces together."]}}